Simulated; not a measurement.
{"material": "amorphous Fe₅₆Ni₂₇B₁₇", "nominal_atomic_percent": {"B": 17.0, "Fe": 56.0, "Ni": 27.0}, "how_its_cells_were_made": "The learned potential PET-OMat-S 1.0 cooled 4 melts of about 100 atoms (starting temperature 2600 to 2900 K) at 71 to 80 K/ps, with its pressure corrected to DFT's, to 45% of their starting temperature, and then to 300 K in a few ps. VASP, in r²SCAN at one k-point, with collinear spin from a ferromagnetic start, then relaxed each glass's atoms and volume at 0 K. So fast a quench leaves more disorder than a real glass has, and the composition may really crystallise or unmix.", "cell": "Number 1 of 4. One cell's values scatter about the glass's.", "atoms_in_the_cell": {"B": 16, "Fe": 54, "Ni": 26}, "structure": {"method": "A learned potential's quench, relaxed in r²SCAN by VASP.", "cubic_cell_side_angstrom": 10.056, "positions_angstrom": {"B": [[3.56, 2.26, 0.73], [3.55, 9.75, 2.67], [4.19, 0.01, 6.38], [8.9, 0.84, 0.81], [5.08, 5.89, 1.61], [9.14, 4.1, 1.91], [0.14, 4.65, 9.7], [6.27, 5.46, 0.37], [7.79, 3.26, 7.5], [1.74, 1.86, 4.45], [8.06, 8.91, 5.92], [4.32, 4.92, 2.98], [8.96, 6.9, 8.86], [1.8, 9.31, 9.55], [6.31, 0.03, 8.23], [1.42, 0.65, 5.68]], "Fe": [[1.13, 3.63, 8.2], [5.44, 6.62, 3.58], [6.24, 9.83, 6.24], [4.17, 8.08, 5.72], [6.91, 6.52, 8.68], [9.97, 0.06, 8.83], [9.11, 2.59, 8.96], [0.49, 2.75, 0.83], [5.62, 1.55, 0.24], [6.54, 7.4, 5.83], [7.92, 0.31, 4.34], [2.11, 1.52, 9.24], [1.54, 7.7, 5.49], [8.47, 3.73, 3.83], [3.17, 7.88, 3.65], [4.71, 8.23, 1.75], [5.05, 8.3, 7.91], [0.79, 3.47, 3.35], [8.84, 6.39, 2.49], [6.61, 3.93, 9.12], [3.84, 5.59, 5.29], [7.8, 2.7, 1.04], [0.58, 7.94, 8.14], [9.21, 7.92, 4.49], [4.63, 1.52, 2.55], [5.17, 1.58, 5.14], [0.93, 7.19, 3.02], [3.52, 3.07, 4.25], [2.21, 1.4, 2.41], [7.86, 8.67, 7.94], [9.99, 9.42, 6.28], [9.28, 9.0, 2.31], [3.17, 0.3, 4.62], [5.07, 3.75, 1.17], [2.11, 8.68, 1.65], [8.83, 6.85, 6.59], [4.26, 2.98, 8.76], [6.97, 4.75, 2.22], [3.57, 0.15, 0.57], [3.06, 1.9, 6.66], [7.25, 2.6, 5.56], [9.38, 3.74, 6.22], [8.32, 0.95, 6.98], [8.36, 8.55, 0.16], [0.96, 9.73, 3.79], [1.68, 3.73, 5.65], [0.96, 5.75, 6.9], [9.35, 1.55, 2.68], [2.96, 6.31, 1.48], [0.43, 7.42, 0.49], [2.83, 3.69, 2.11], [2.31, 9.54, 7.36], [5.37, 9.43, 3.85], [2.94, 7.02, 7.5]], "Ni": [[1.72, 5.94, 9.25], [0.77, 5.15, 1.47], [0.65, 1.63, 7.22], [7.66, 0.76, 9.4], [7.14, 0.13, 1.79], [4.38, 0.54, 8.31], [8.89, 4.95, 8.17], [7.69, 5.87, 4.48], [2.27, 5.39, 3.68], [9.82, 1.74, 5.02], [4.44, 5.67, 9.56], [3.09, 4.66, 7.52], [8.46, 5.45, 0.36], [6.74, 7.15, 1.2], [7.02, 4.87, 6.54], [2.62, 3.97, 9.99], [6.25, 1.98, 7.73], [7.22, 8.15, 3.29], [6.75, 2.15, 3.16], [5.87, 9.09, 9.93], [5.11, 5.97, 7.25], [3.26, 7.96, 9.63], [0.07, 5.56, 4.68], [5.81, 4.19, 4.3], [4.92, 3.6, 6.47], [0.71, 0.26, 0.94]]}}, "density": {"method": "The volume that VASP's r²SCAN gave after the learned potential's quench.", "known_error": "Against 31 measured amorphous metals it was 3% high on average, and its root-mean-square error in a change was 9%.", "g_per_cm3": 7.7}}